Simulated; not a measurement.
{"formula": "SnNS", "space_group": "P2_1/c", "property": "relaxed structure and formation energy", "method": {"name": "r²SCAN+rVV10", "program": "dft", "known_error": "On layered crystals in our tests, it missed measured formation enthalpies by 0.08 eV per atom and volumes by 1.9% on average. Its competing phases and elements may have used one too. Put on one zero, their energies agreed within 0.13 meV per atom in nine of ten, but about one magnetic run in fifty ended in another state."}, "notes": ["The values with spin–orbit coupling rest on a further run, with no atom moved. All the others leave it out.", "The hull is built from a list of measured and predicted phases of these elements, in the same method. Most of those were relaxed by a learned potential and then loosely by DFT, which in a few left the potential's cell as it was.", "Our list of phases has no other structure of this formula, so none was compared.", "The gap in r²SCAN+rVV10 is typically 20 to 30% too narrow, by our tests."], "values": {"formation_energy_eV_per_atom": -0.298, "energy_above_hull_meV_per_atom": 65, "cohesive_energy_eV_per_atom": 4.08, "band_gap_eV": 1.64, "gap_is_direct": false, "least_direct_gap_eV": 1.68, "density_g_per_cm3": 3.65, "volume_Å3_per_atom": 24.96, "magnetic_order": "none", "formation_energy_with_spin_orbit_eV_per_atom": -0.291, "band_gap_with_spin_orbit_eV": 1.59, "least_direct_gap_with_spin_orbit_eV": 1.63, "dimensions_of_bonding": 2, "is_polar": false, "nearest_neighbours_Å": {"N–N": 1.1, "Sn–S": 2.55}, "neighbours": {"Sn": "5 S (1 at 2.55 and 4 at 2.88 to 2.90 Å)", "N": "1 N at 1.10 Å", "S": "5 Sn (1 at 2.55 and 4 at 2.88 to 2.90 Å)"}, "lowest_mixture_of_other_formulas": [{"formula": "SnS", "space_group": "Pnma", "share_of_atoms": 0.667, "formation_energy_eV_per_atom": -0.522, "structure_is_from": "the Materials Project"}, {"formula": "N2", "space_group": "P4_2/mnm", "share_of_atoms": 0.333, "formation_energy_eV_per_atom": -0.047, "structure_is_from": "the Materials Project"}], "energy_above_that_mixture_meV_per_atom": 65}, "structure": {"cell": {"a": 9.331, "b": 4.037, "c": 8.149, "beta": 102.59}, "sites": [["Sn", "4e", 0.1607, 0.2479, 0.1648], ["N", "4e", 0.514, 0.0841, 0.0539], ["S", "4e", 0.1194, 0.7498, 0.4046]], "relaxed_in": "r²SCAN+rVV10", "before_relaxation": {"source": "a calculated one from the Alexandria database", "space_group": "P2_1/c", "cell": {"a": 10.4, "b": 4.136, "c": 8.266, "beta": 95.89}, "sites": [["Sn", "4e", 0.1361, 0.2498, 0.1411], ["N", "4e", 0.4966, 0.0854, 0.0515], ["S", "4e", 0.1131, 0.75, 0.3897]]}}, "notes_on_the_results": {"notes": ["DFT reaches this structure both by itself and after a learned potential has taken the relaxation's first steps. No distortion of lower symmetry was looked for, except any that an order of spins or orbitals brings, so the crystal may be unstable against one.", "Through its 5 S, Sn shares edges with 8 Sn, and corners with 4 Sn (Sn–S–Sn 165°). That count leaves out N.", "The strongest bonds, judged by their lengths, form layers and separate N₂ groups, and the shortest contact between those is N–S at 3.43 Å.", "The formation energy is relative to grey Sn, N₂ molecules and orthorhombic S₈.", "No moments survive from a start with parallel spins.", "The band gap is indirect, from a point near k = (0.22, 0, 0.23) to a point near k = (0.5, 0.39, 0). The least direct gap lies at a point near k = (0.48, 0.39, 0). Here k is in the reciprocal axes of the conventional cell."]}, "run_times": {"relaxation_and_ground_state": ["The learned potential PET-MAD, first guess at the structure, which DFT may not use (12 atoms): 18 s on 4 vCPUs (AMD EPYC).", "r²SCAN+rVV10 single point, 3 runs (12 atoms): from 9 s (24 k-points) to 14 s (30 k-points, spin-polarised) on 4 vCPUs (AMD EPYC), summing to 37 s.", "r²SCAN+rVV10 relaxation, 5 runs (12 atoms): from 10 s (24 k-points, 8 steps) to 18 s (30 k-points, 13 steps) on 16 vCPUs (AMD EPYC), summing to 62 s.", "r²SCAN+rVV10 single point with band energies, 2 runs (12 atoms, 36 k-points): 9 s (bands at 33 k-points) and 12 s (bands at 94 k-points) on 16 vCPUs (AMD EPYC).", "r²SCAN+rVV10 single point with band energies, 2 runs (12 atoms, 36 k-points): 12 s (bands at 11 k-points) and 15 s (bands at 27 k-points) on 4 vCPUs (AMD EPYC).", "r²SCAN+rVV10+SOC single point with band energies (12 atoms, 24 k-points, bands at 17 k-points): 10 s on 16 vCPUs (AMD EPYC).", "Together these used 30 vCPU-minutes."]}}